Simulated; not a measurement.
{"series": "The step along [001] between (110) terraces, on the (530) faces of C11b crystals", "what_changes": "the crystal", "about": "These values are gathered from the members' own records, and the series may have further members that aren't given here. A pair of members is compared in the methods that have both. The methods disagree on it if two put it in opposite orders, each by more than any stated margin, and it's otherwise too close to tell if one is within that margin. Signs are counted likewise. A percentage is null where the mean size is within the margin. Agreement between methods doesn't show that they're right.", "quantities": [{"quantity": "the step's energy, in meV/Å", "methods_and_checks": ["Single points in VASP on PBEsol's structures, each stretched to the method's own bulk lattice, at 0 K and with no reconstruction. The slabs are about 18 Å thick, with 0.3 eV of smearing. The method missed our check against 13 measured step energies: r²SCAN+rVV10 was within 20% on Cu, Ag, Pt and Pb, but far off on TiN(111) and Nb(110). Its dipoles were 28% and 76% under two measured ones."], "members": [{"member": "MoSi₂", "r²SCAN+rVV10": 163.3, "PBEsol": 165.9, "RPBE": 130.6, "LDA": 169.9}, {"member": "WSi₂", "r²SCAN+rVV10": 143.8, "PBEsol": 143.6, "RPBE": 109.8, "LDA": 147.9}], "agreement": {"margin": 3.0, "all methods": {"on_each_member's_sign": {"agree": 2, "disagree": 0}, "on_each_pair's_order": {"agree": 1, "disagree": 0}}, "PBEsol against r²SCAN+rVV10": {"on_each_member's_sign": {"agree": 2, "disagree": 0}, "on_each_pair's_order": {"agree": 1, "disagree": 0}, "mean_difference": 1.2, "mean_absolute_difference_as_percent_of_the_mean_size": 0.9, "mean_absolute_difference_in_changes_between_members_as_percent_of_their_mean_size": 14.4}, "RPBE against r²SCAN+rVV10": {"on_each_member's_sign": {"agree": 2, "disagree": 0}, "on_each_pair's_order": {"agree": 1, "disagree": 0}, "mean_difference": -33.4, "mean_absolute_difference_as_percent_of_the_mean_size": 21.7, "mean_absolute_difference_in_changes_between_members_as_percent_of_their_mean_size": 6.7}, "LDA against r²SCAN+rVV10": {"on_each_member's_sign": {"agree": 2, "disagree": 0}, "on_each_pair's_order": {"agree": 1, "disagree": 0}, "mean_difference": 5.35, "mean_absolute_difference_as_percent_of_the_mean_size": 3.5, "mean_absolute_difference_in_changes_between_members_as_percent_of_their_mean_size": 12.8}}}, {"quantity": "the step's dipole, in debye for each period", "methods_and_checks": ["Single points in VASP on PBEsol's structures, each stretched to the method's own bulk lattice, at 0 K and with no reconstruction. The slabs are about 18 Å thick, with 0.3 eV of smearing. The method missed our check against 13 measured step energies: r²SCAN+rVV10 was within 20% on Cu, Ag, Pt and Pb, but far off on TiN(111) and Nb(110). Its dipoles were 28% and 76% under two measured ones."], "members": [{"member": "MoSi₂", "r²SCAN+rVV10": -0.725, "PBEsol": -0.559, "RPBE": -0.609, "LDA": -0.542}, {"member": "WSi₂", "r²SCAN+rVV10": -0.676, "PBEsol": -0.481, "RPBE": -0.527, "LDA": -0.467}], "agreement": {"margin": 0.02, "all methods": {"on_each_member's_sign": {"agree": 2, "disagree": 0}, "on_each_pair's_order": {"agree": 1, "disagree": 0}}, "PBEsol against r²SCAN+rVV10": {"on_each_member's_sign": {"agree": 2, "disagree": 0}, "on_each_pair's_order": {"agree": 1, "disagree": 0}, "mean_difference": 0.18, "mean_absolute_difference_as_percent_of_the_mean_size": 25.8, "mean_absolute_difference_in_changes_between_members_as_percent_of_their_mean_size": 59.2}, "RPBE against r²SCAN+rVV10": {"on_each_member's_sign": {"agree": 2, "disagree": 0}, "on_each_pair's_order": {"agree": 1, "disagree": 0}, "mean_difference": 0.133, "mean_absolute_difference_as_percent_of_the_mean_size": 18.9, "mean_absolute_difference_in_changes_between_members_as_percent_of_their_mean_size": 67.3}, "LDA against r²SCAN+rVV10": {"on_each_member's_sign": {"agree": 2, "disagree": 0}, "on_each_pair's_order": {"agree": 1, "disagree": 0}, "mean_difference": 0.196, "mean_absolute_difference_as_percent_of_the_mean_size": 28.0, "mean_absolute_difference_in_changes_between_members_as_percent_of_their_mean_size": 53.1}}}]}